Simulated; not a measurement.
{"subject": "Diffusion of one Re adatom on Mo(110), with half a layer of O in threefold hollows (2×1)", "series": ["Adatoms on Mo(110), with half a layer of O in threefold hollows (2×1), in which the adatom changes"], "substrate": "The cell has Mo₆₄O₈ and one adatom, in 10.89 × 10.89 Å at 109°, and is 23.3 Å high. The slab was cut from the bulk crystal, with 4 atomic layers. The lowest 2 are held at the bulk's places. Its lattice constants are r²SCAN+rVV10's. The pattern of O is borrowed from W(110). The clean slab was relaxed in each semilocal method, also from one random shake, which found nothing lower by over 0.02 eV.", "method": {"r²SCAN+rVV10": "Plane-wave PAW in the DFT code, with a cutoff of 570 eV (the middle of a smooth one), 3 × 3 k-points centred on Γ, Gaussian smearing of 0.15 eV extrapolated to zero, and a dipole correction. Spin is collinear, with a free moment. Each site and saddle is converged to 0.03 eV/Å on DFT's own forces, and each saddle's DFT curvature along its path is negative or nearly zero, unless a doubt says otherwise. Forces had an SCF tolerance of 1e-6 eV an atom, which is looser than the default. Each energy had the default, and the program's search for lower electronic states.", "rev-vdW-DF2": "Converged in the same way in the same cell, with a cutoff of 510 eV. Its points began at r²SCAN+rVV10's, and it had no search of its own for other sites or paths.", "RPBE": "Converged in the same way in the same cell, with a cutoff of 510 eV. r²SCAN+rVV10's points didn't give its barriers, so it had a search of its own, from those paths.", "search": "The learned potential PET-MAD-S v1.6.0, corrected to this case's 142 r²SCAN+rVV10 points, proposed the structures. From 18 unlike places it found 12 sites and traced 74 paths between sites. Exchange with the surface's atoms isn't covered. Every energy here is DFT's, but which sites a saddle joins, and the stability of each point in other directions, rest on that corrected potential.", "left_out": "The energies have no zero-point or thermal part, and no spin–orbit coupling. The cell is neutral, and the surface has no defects but those named."}, "known_errors": ["Against 87 measured barriers on flat faces, mostly of metals, r²SCAN+rVV10's median error is 26% (0.08 eV), more often too high than too low, which misses our mark of 20%. Between cases that share an adatom or a substrate and differ by over 0.1 eV, it has the right order in 169 of 186 pairs, with a mean error of 47% of the mean difference. The measurements have errors too, and those of different laboratories sometimes differ severalfold. Only 9 of them aren't on metals (Ge(001), Si(001), TiO2(110), graphene), and there the median error is 31% (0.09 eV), or 26% in PBEsol.", "Against 26 measured adsorption energies of metal atoms, nearly all on metals, r²SCAN+rVV10's median error is 26% (0.53 eV; always guessing the measured median gives 15%), and it binds too strongly in 21. That misses our mark of 10%.", "A harder search from other starts, begun on another potential, was made for 19 random cases of this sort (4 slower ones, on the less symmetric faces above all, had not ended, and may do worse). It changed 1 of 18 barriers by over 0.03 eV (+0.12 eV), and 3 more had a value in only one of the searches. Rearranged structures are only met by chance, and it met one over 0.1 eV below the usual search's lowest in 4 of those cases. In one its lowest site was 0.1 eV (3%) lower.", "Thicker or wider slabs of this sort weren't tried with an adatom."], "meanings": "An adsorption energy is from the clean slab and the free atom, and is negative where the atom binds. A barrier for hopping is the highest saddle on the lowest route that was found from the adatom's lowest site to a copy of it, less that site's energy. A structure counts as rearranged, and not as a site, if an atom of the slab has left its place, or if the adatom lies over 2 Å below where it would touch the slab from above (by covalent radii).", "doubts": ["Some of these results are doubtful; see the notes after them."], "energies_eV": {"barrier for hopping, in the easiest direction": {"r²SCAN+rVV10": 1.035, "rev-vdW-DF2": 0.994, "RPBE": 0.974}, "barrier for hopping, in any other direction": {"r²SCAN+rVV10": 1.57, "rev-vdW-DF2": 1.502}, "adsorption energy": {"r²SCAN+rVV10": -5.326, "rev-vdW-DF2": -5.658, "RPBE": -4.588}}, "not_found": ["RPBE has no barrier for hopping in any other direction, as its search was stopped before it had converged both the site and the saddle."], "agreement_between_methods": ["The barrier for hopping spans 0.061 eV among these 3 methods, or 6% of their mean size.", "The adsorption energy spans 1.070 eV among these 3 methods, or 21% of their mean size.", "They agree on the sign of each energy that more than one of them gives."], "routes_in_r²SCAN+rVV10": {"barrier for hopping, in the easiest direction": "On the corrected potential the route has 2 moves, of 0.2 and 2.6 Å, and advances by (-0.9, 2.6) Å. A move of under 0.3 Å is the surface's own rearrangement, such as a dimer's flip.", "barrier for hopping, in any other direction": "On the corrected potential the route has 7 moves, of 0.6, 0.1, 1.4, 0.2, 0.6, 3.0 and 0.2 Å, and advances by (5.5, 0.0) Å. A move of under 0.3 Å is the surface's own rearrangement, such as a dimer's flip."}, "sites_and_saddles_in_r²SCAN+rVV10": {"lowest site": {"nearest_neighbours_A": "2 Mo at 2.32, 2 Mo at 2.78", "height_over_the_clean_slab's_outermost_atom_A": 0.63, "most_displaced_atom_of_the_slab": "O, by 1.20 Å, with its neighbours 1 Mo at 2.02, 1 Mo at 2.03, 1 Mo at 2.06 Å", "adatom's_Bader_charge_e": -0.34, "adatom's_Hirshfeld_moment_muB": 0.0, "change_in_the_work_function_eV": -0.44, "atoms_around_the_adatom_A": "Re 0.00 0.00 0.00; Mo -0.86 -1.32 -1.70; Mo 0.86 1.32 -1.71; Mo 1.78 -1.28 -1.71; Mo -1.78 1.28 -1.71; O -2.38 -2.22 -0.63; O 2.38 2.22 -0.63; O 3.24 -0.41 -0.60; O -3.24 0.41 -0.60; Mo 0.00 0.00 -3.97"}, "saddle of the hop in the easiest direction": {"energy_over_the_lowest_site_eV": 1.035, "nearest_neighbours_A": "2 Mo at 2.29", "height_over_the_clean_slab's_outermost_atom_A": 0.65, "most_displaced_atom_of_the_slab": "O, by 1.29 Å, with its neighbours 1 Mo at 1.99, 1 Mo at 2.03, 1 Mo at 2.07 Å", "adatom's_Bader_charge_e": -0.31, "adatom's_Hirshfeld_moment_muB": 0.0, "change_in_the_work_function_eV": -0.37, "adatom's_rough_share_of_the_motion_along_the_path": 0.9, "atoms_around_the_adatom_A": "Re 0.00 0.00 0.00; Mo 1.43 0.09 -1.79; Mo -1.43 -0.09 -1.79; Mo 0.35 2.53 -1.73; Mo -0.35 -2.54 -1.73; O -2.93 -0.91 -0.62; O 2.93 0.91 -0.62; Mo -2.23 2.53 -1.76; Mo 2.23 -2.53 -1.76; O 1.83 3.42 -0.65; O -1.83 -3.42 -0.65; O -3.67 1.71 -0.63; O 3.67 -1.72 -0.63"}, "saddle of the hop in another direction": {"energy_over_the_lowest_site_eV": 1.57, "nearest_neighbours_A": "1 O at 2.12, 1 Mo at 2.27, 1 Mo at 2.47, 1 Mo at 2.55", "height_over_the_clean_slab's_outermost_atom_A": 0.58, "most_displaced_atom_of_the_slab": "O, by 0.84 Å", "adatom's_Bader_charge_e": 0.04, "adatom's_Hirshfeld_moment_muB": 0.0, "change_in_the_work_function_eV": -0.21, "adatom's_rough_share_of_the_motion_along_the_path": 0.53, "atoms_around_the_adatom_A": "Re 0.00 0.00 0.00; O -2.06 -0.48 0.08; Mo -0.17 -1.36 -1.82; Mo 1.52 1.25 -1.50; Mo -1.05 1.43 -1.83; O -0.68 -2.99 -0.63; Mo 2.48 -1.14 -1.62; O -2.44 2.28 -0.60; Mo -2.92 -1.11 -1.47; O 3.01 2.25 -0.57; O 3.96 -0.33 -0.54; Mo 0.77 0.05 -3.95"}, "other site 1": {"energy_over_the_lowest_site_eV": 0.729, "nearest_neighbours_A": "2 Mo at 2.33, 1 Mo at 2.66", "height_over_the_clean_slab's_outermost_atom_A": 0.62, "most_displaced_atom_of_the_slab": "O, by 1.20 Å, with its neighbours 1 Mo at 1.91, 1 Mo at 2.07, 1 Mo at 2.21 Å", "adatom's_Bader_charge_e": -0.38, "adatom's_Hirshfeld_moment_muB": 0.0, "change_in_the_work_function_eV": -0.5, "atoms_around_the_adatom_A": "Re 0.00 0.00 0.00; Mo -0.76 -1.44 -1.66; Mo 0.94 1.28 -1.71; Mo -1.79 1.17 -1.58; Mo 1.82 -1.34 -1.71; O 2.48 2.12 -0.61; O -3.32 -0.03 -0.55; O 3.30 -0.53 -0.60; O -1.36 -3.09 -0.62; O -3.05 2.31 -0.57; Mo 0.10 -0.11 -3.96"}, "other site 2": {"energy_over_the_lowest_site_eV": 0.759, "nearest_neighbours_A": "1 Mo at 2.32, 1 Mo at 2.46, 1 Mo at 2.50, 1 O at 2.50, 1 Mo at 2.63", "height_over_the_clean_slab's_outermost_atom_A": 0.47, "most_displaced_atom_of_the_slab": "O, by 0.30 Å", "adatom's_Bader_charge_e": -0.2, "adatom's_Hirshfeld_moment_muB": 0.0, "change_in_the_work_function_eV": -0.39, "atoms_around_the_adatom_A": "Re 0.00 0.00 0.00; Mo 0.99 1.40 -1.56; Mo -1.71 1.02 -1.44; Mo -1.01 -1.66 -1.57; O -2.39 -0.68 -0.32; Mo 1.66 -1.31 -1.57; O 3.22 -0.52 -0.45; O 2.49 2.17 -0.39; O -1.45 -3.28 -0.44; O -3.16 1.99 -0.50; Mo 0.01 -0.14 -3.82; Mo -0.05 3.81 -1.63; Mo 3.72 1.11 -1.60"}}, "in_the_other_searches": {"RPBE": {"lowest site": {"nearest_neighbours_A": "2 Mo at 2.35, 2 Mo at 2.80", "size_of_the_adatom's_moment_muB": 0.0}, "saddle of the easiest hop": {"nearest_neighbours_A": "2 Mo at 2.32", "size_of_the_adatom's_moment_muB": 0.0}}}, "clean_surface": {"work_function_eV": {"r²SCAN+rVV10": 5.16, "rev-vdW-DF2": 5.37, "RPBE": 5.03}, "top_layer's_d_band_centre_from_the_Fermi_level_eV": {"r²SCAN+rVV10": {"Mo": -0.33}}}, "free_atom": {"moment_muB": {"r²SCAN+rVV10": 5.0, "rev-vdW-DF2": 5.0, "RPBE": 5.0}}, "notes_on_the_results": {"doubts": ["The search in RPBE stopped at its limit of paths or time, with rival routes untraced, so a barrier may be too high, and the direction that is called the easiest is only the easiest that was found.", "The search met a structure in which the atom has gone beneath the surface, or displaced or reacted with its atoms, and which is 0.16 eV lower in RPBE. So any barriers are those of a metastable adatom, and the barrier to that structure, which wasn't calculated, may be lower.", "In RPBE a path between sites that is lower than the hop leads down into a rearranged structure, on the corrected potential. It wasn't counted as a hop, so the atom may well sink or react before it hops, and no rates are given."]}, "run_times": ["r²SCAN+rVV10 relaxation of a clean slab (72 atoms): 1,120 s on 16 vCPUs (AMD EPYC).", "search for sites and paths on the learned potential PET-MAD-S v1.6.0 (73 atoms): 809 s on 8 vCPUs (Intel Xeon).", "r²SCAN+rVV10 single points that steer the search in the DFT code, 40 runs (73 atoms): 13 to 35 s each on one H100.", "search for sites and paths on the learned potential PET-MAD-S v1.6.0, corrected to the DFT points so far, 10 runs (73 atoms): 1,295 to 3,692 s each on 16 vCPUs (AMD EPYC, Intel Xeon).", "r²SCAN+rVV10 points that settle a minimum, and its search for lower states, in the DFT code, 3 runs (73 atoms): 59 to 145 s each on one H100.", "r²SCAN+rVV10 points that settle a saddle, and its search for lower states, in the DFT code, 9 runs (73 atoms): 54 to 122 s each on one H100.", "r²SCAN+rVV10 single point of a clean slab, with the search for lower states, in the DFT code (72 atoms): 972 s on 16 vCPUs (AMD EPYC).", "r²SCAN+rVV10 states of a free atom in the DFT code (1 atoms): 43 s on 8 vCPUs (AMD EPYC).", "r²SCAN+rVV10 single points for the adatom's vibrations in the DFT code, 3 runs (73 atoms): 26 to 31 s each on one H100.", "rev-vdW-DF2 relaxation of a clean slab, 2 runs (72 atoms): 62 to 429 s each on 16 vCPUs (AMD EPYC, Intel Xeon).", "rev-vdW-DF2 single point of a clean slab, with the search for lower states, in the DFT code (72 atoms): 368 s on 16 vCPUs (Intel Xeon).", "rev-vdW-DF2 states of a free atom in the DFT code (1 atoms): 25 s on 8 vCPUs (AMD EPYC).", "rev-vdW-DF2 points that settle a minimum, and its search for lower states, in the DFT code (73 atoms): 55 s on one H100.", "rev-vdW-DF2 points that settle a saddle, and its search for lower states, in the DFT code, 4 runs (73 atoms): 59 to 84 s each on one H100.", "RPBE relaxation of a clean slab, 2 runs (72 atoms): 64 to 455 s each on 16 vCPUs (AMD EPYC, Intel Xeon).", "RPBE single point of a clean slab, with the search for lower states, in the DFT code (72 atoms): 380 s on 16 vCPUs (Intel Xeon).", "RPBE states of a free atom in the DFT code (1 atoms): 13 s on 8 vCPUs (AMD EPYC).", "RPBE points that settle a minimum, and its search for lower states, in the DFT code, 2 runs (73 atoms): 46 to 68 s each on one H100.", "RPBE points that settle a saddle, and its search for lower states, in the DFT code, 11 runs (73 atoms): 46 to 71 s each on one H100.", "RPBE single points that steer the search in the DFT code, 12 runs (73 atoms): 13 to 27 s each on one H100."]}